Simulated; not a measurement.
{"formula": "C10H14N3O8P", "space_group": "P-1", "property": "Bader charges", "method": {"name": "r²SCAN+rVV10, with Bader's analysis of the density", "program": "our DFT code", "known_error": "In our tests on over 100 crystals, our DFT code's and VASP's mean charges of an element differed by 0.01 e in the median, and by about 0.3 e at most, in perchlorates, where our DFT code's match a calculation with all the electrons."}, "notes": ["Sites are numbered by element in the order of the structure's list, and are given only where an element's atoms differ by 0.05 e or more.", "A Bader charge is not an oxidation state: in a salt it's usually smaller, and in an alloy it also counts how the atoms share the space.", "Our own script averages the atoms' charges, and gives any maximum of the density on a bond between two like atoms of a non-metal or metalloid to those atoms.", "The remaining notes are on the crystal's structure and ground state.", "In a crystal of molecules, the gap in r²SCAN+rVV10 was typically 35 to 45% narrower than by G₀W₀ in our tests."], "caution": "The crystal's structure or ground state is in some doubt; see the notes after the results.", "values": {"mean_charges_e": {"C": -0.04, "H": 0.15, "P": 2.75, "O": -0.67, "N": 0.33}, "charges_of_unlike_sites_e": {"C1": -0.77, "C2": -0.06, "C3": -0.77, "C4": -0.77, "C5": 1.05, "C6": 0.26, "C7": 0.05, "C8": 0.24, "C9": 0.32, "C10": 0.05, "H1": 0.64, "H2": 0.1, "H3": 0.11, "H4": 0.1, "H5": 0.1, "H6": 0.11, "H7": 0.09, "H8": 0.08, "H9": 0.09, "H10": 0.11, "H11": 0.09, "H12": 0.16, "H13": 0.1, "H14": 0.16, "O1": -1.16, "O2": -0.47, "O3": -0.54, "O4": -1.2, "O5": -0.47, "O6": -0.5, "O7": -0.5, "O8": -0.51}, "mean_basin_volumes_Å3": {"C": 9.9, "H": 5.5, "P": 6.5, "O": 16.0, "N": 7.1}}, "structure": {"cell": {"a": 6.791, "b": 10.573, "c": 10.597, "alpha": 107.92, "beta": 101.11, "gamma": 104.46}, "sites": [["C", "2i", 0.0252, 0.374, 0.3407], ["C", "2i", 0.1508, 0.8778, 0.9195], ["C", "2i", 0.2045, 0.3564, 0.1075], ["C", "2i", 0.2064, 0.6021, 0.9086], ["C", "2i", 0.2226, -0.0089, 0.5597], ["C", "2i", 0.2293, 0.9344, 0.4169], ["C", "2i", 0.3137, 0.0178, 0.3501], ["C", "2i", 0.3239, 0.1441, 0.624], ["C", "2i", 0.3928, 0.1629, 0.4176], ["C", "2i", 0.3948, 0.2273, 0.5542], ["H", "2i", 0.073, 0.9461, 0.7737], ["H", "2i", 0.1604, 0.4713, 0.3882], ["H", "2i", 0.0602, 0.2938, 0.3769], ["H", "2i", 0.1127, 0.6061, 0.6298], ["H", "2i", 0.1636, 0.3316, -0.0041], ["H", "2i", 0.1281, 0.4883, 0.8588], ["H", "2i", 0.1526, 0.9118, 0.0282], ["H", "2i", 0.2973, 0.4679, 0.1619], ["H", "2i", 0.2378, 0.6345, 0.0205], ["H", "2i", 0.2983, 0.2925, 0.132], ["H", "2i", 0.3136, 0.9095, 0.9134], ["H", "2i", 0.3207, 0.9706, 0.2458], ["H", "2i", 0.3552, 0.6313, 0.8835], ["H", "2i", 0.4593, 0.3408, 0.606], ["P", "2i", 0.0344, 0.6853, 0.8439], ["O", "2i", 0.019, 0.9345, 0.8504], ["O", "2i", 0.112, 0.7036, 0.3999], ["O", "2i", 0.1366, 0.7429, 0.2138], ["O", "2i", 0.1322, 0.9194, 0.6178], ["O", "2i", 0.3838, 0.1483, 0.8465], ["O", "2i", 0.3669, 0.3387, 0.8142], ["O", "2i", 0.4614, 0.6233, 0.5963], ["O", "2i", 0.5006, 0.1874, 0.2318], ["N", "2i", 0.153, 0.7847, 0.3397], ["N", "2i", 0.3581, 0.2144, 0.7712], ["N", "2i", 0.4831, 0.2475, 0.3467]], "relaxed_in": "r²SCAN+rVV10", "starting_structure": "a measured one from the Crystallography Open Database"}, "ground_state": {"method": "r²SCAN+rVV10", "program": "our DFT code", "energy_above_hull_meV_per_atom": 550, "magnetic_order": "none"}, "notes_on_the_results": {"notes": ["The remaining notes are on the crystal's structure and ground state.", "The crystal's relaxation moved far from the starting structure.", "Its volume ends 10% smaller and its cell's a ends 8% shorter than in the measured structure from which it began. The calculation leaves out thermal and zero-point expansion."]}, "run_times": {"this_property": ["Our DFT code, r²SCAN+rVV10 single point with Bader charges (72 atoms, 72 k-points): 95 s on 16 vCPUs (Intel Xeon)."]}}